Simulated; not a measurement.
{"formula": "Cs3LuAs2", "space_group": "Ibam", "property": "spin–orbit splittings at the band edges", "method": {"name": "r²SCAN with spin–orbit coupling", "program": "dft", "known_error": "In our tests on 11 semiconductors with no atom heavier than tellurium, r²SCAN's split-off energies were typically 5% under the measured ones (in Carrier and Wei, arXiv:cond-mat/0403409), while its gaps are usually too narrow, and its spin splittings have had only one test against measurement (Sakano et al., arXiv:1205.3005)."}, "notes": ["The bands, and so the gap, were made self-consistent with spin–orbit coupling, with no atom moved.", "The crystal has an inversion, which with time reversal keeps every level twofold, so no band's spins are split."], "caution": "The crystal's structure or ground state is in some doubt; see the notes after the results.", "values": {"r²SCAN_gap_without_the_coupling_eV": 1.04, "r²SCAN_gap_with_the_coupling_eV": 1.04, "valence_top_at": "Γ", "conduction_bottom_at": "Γ", "valence_spin_splitting_meV": 0, "valence_spin_splitting_coefficient_α_eV_Å": 0, "conduction_spin_splitting_meV": 0, "conduction_spin_splitting_coefficient_α_eV_Å": 0}, "structure": {"cell": {"a": 8.51, "b": 15.936, "c": 7.25}, "sites": [["Cs", "4a", 0, 0, 0.25], ["Cs", "8j", 0.2315, 0.3158, 0], ["Lu", "4b", 0.5, 0, 0.25], ["As", "8j", 0.1774, 0.5923, 0]], "relaxed_in": "r²SCAN+rVV10", "starting_structure": "a guess, made by putting other elements into another crystal's structure, and relaxing or resizing it with learned potentials"}, "ground_state": {"method": "r²SCAN+rVV10", "program": "dft", "energy_above_hull_meV_per_atom": 2, "magnetic_order": "none"}, "notes_on_the_results": {"notes": ["Without the coupling, neither edge is a threefold level that lies clear of the other bands, so no split-off energy is given.", "The remaining notes are on the crystal's structure and ground state.", "At its size, the gap in r²SCAN+rVV10 is typically 20 to 40% too narrow, by our tests, and can be under half the real one."]}, "run_times": {"this_property": ["r²SCAN single point, 2 runs (12 atoms): 15 s (24 k-points) and 35 s (75 k-points) on 4 vCPUs (Intel Xeon).", "r²SCAN single point with band energies (12 atoms, 24 k-points, bands at 46 k-points): 24 s on 16 vCPUs (Intel Xeon).", "r²SCAN single point with band energies (12 atoms, 24 k-points, bands at 4 k-points): 22 s on 4 vCPUs (Intel Xeon).", "r²SCAN+SOC single point with band energies (12 atoms, 24 k-points, with a search for the band edges over many further k-points): 27 s on 16 vCPUs (Intel Xeon).", "Together these used 18 vCPU-minutes."]}}